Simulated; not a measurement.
{"formula": "Tl2NpCl4F2", "space_group": "C2/m", "property": "Bader charges", "method": {"name": "r²SCAN+rVV10, with Bader's analysis of the density", "program": "our DFT code", "known_error": "In our tests on over 100 crystals, our DFT code's and VASP's mean charges of an element differed by 0.01 e in the median, and by about 0.3 e at most, in perchlorates, where our DFT code's match a calculation with all the electrons."}, "notes": ["A Bader charge is not an oxidation state: in a salt it's usually smaller, and in an alloy it also counts how the atoms share the space.", "Our own script averages the atoms' charges, and gives any maximum of the density on a bond between two like atoms of a non-metal or metalloid to those atoms.", "The values leave out spin–orbit coupling.", "The remaining notes are on the crystal's structure and ground state.", "A partly filled 5f shell has several states in r²SCAN, and a calculation can end in one that is up to 0.1 eV per atom above the lowest, with another gap and another ranking of the magnetic orders.", "The ground state's moments on neptunium are the spins alone, without the orbital moments that spin–orbit coupling brings. The real moments on neptunium, and their order, may be quite different, or they may vanish.", "r²SCAN puts the filled 5f levels of neptunium too high and the empty ones too low, so the real gap may be much wider than r²SCAN's, as it was by 1.5 to 2 eV in our tests of three dioxides.", "With spin–orbit coupling a gap in r²SCAN+rVV10 is usually too narrow, so it needn't be nearer the real one than the gap without.", "r²SCAN+rVV10 can choose the wrong magnetic order, or give one to a crystal that really has none."], "caution": "The crystal's structure or ground state is in some doubt; see the notes after the results.", "values": {"mean_charges_e": {"Tl": 0.81, "Np": 2.49, "Cl": -0.67, "F": -0.71}, "mean_basin_volumes_Å3": {"Tl": 29.8, "Np": 17.7, "Cl": 29.0, "F": 16.1}}, "structure": {"cell": {"a": 11.213, "b": 7.406, "c": 5.5, "beta": 99.08}, "sites": [["Tl", "4i", 0.3343, 0, 0.685], ["Np", "2a", 0, 0, 0], ["Cl", "8j", 0.1098, 0.2578, 0.7862], ["F", "4i", 0.1441, 0, 0.2915]], "relaxed_in": "r²SCAN+rVV10", "starting_structure": "a calculated one from the Alexandria database"}, "ground_state": {"method": "r²SCAN+rVV10", "program": "our DFT code", "energy_above_hull_meV_per_atom": 30, "magnetic_order": "ferromagnetic", "kind_of_order_is_decided_in_this_method": false}, "notes_on_the_results": {"notes": ["The remaining notes are on the crystal's structure and ground state.", "The magnetic order is undecided, since the lowest states are too close to rank with confidence.", "The gap depends on the order: in r²SCAN+rVV10 and on the same k-points, another state, with opposed spins and no net moment, has a gap that is 0.08 eV wider."]}, "run_times": {"this_property": ["Our DFT code, r²SCAN+rVV10 single point with Bader charges (9 atoms, 256 k-points, spin-polarised): 67 s on 16 vCPUs (Intel Xeon)."]}}